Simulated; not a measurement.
{"formula": "Cu5AuZn4", "space_group": "P4/mmm", "property": "orbital make-up of the electronic states", "method": {"name": "r²SCAN, with Löwdin's projections of the states", "program": "our DFT code", "known_error": "In our tests on 61 crystals, our DFT code and VASP agreed within 0.05 eV on a centre and 1 point on a share nine times in ten, but another choice of orbitals often changes a share by 10 to 60% of itself, and typically moves a centre by 0.1 eV, or by 0.3 for an early metal's d and 0.7 for a metal's p."}, "notes": ["Our DFT code projects the states on free atoms' orbitals, made orthogonal by Löwdin's method, and our own script averages over energy, so counts and shares are approximate.", "A shell's centre is the mean energy of the middle 80% of its filled states, over all its element's atoms, and its marks are the means around their 10% and 90% points. Its count includes its share of the bonds, so a formally empty shell has one too.", "In our tests against measurement (in arXiv:1505.05245 and arXiv:2007.11150), r²SCAN put the d states of Zn and Cd 1.6 to 3.2 eV too high.", "Energies are from the Fermi level, and states are counted down to −12 eV, or −17 for Zn 3d. A shell may have gaps between its marks, so its centre is a mean and needn't be a level. Weight in a distant band can pull a mark far out, and the centre too.", "Densities of states are of both spins, and are converged to about 5%, except beside narrow peaks and in dips. Those at the Fermi level are averaged over about 0.1 eV, so beside a steep edge they take in its tail.", "These states are calculated without spin–orbit coupling, which would split Au 5d."], "caution": "Some of these results are doubtful; see the notes after them.", "values": {"filled_shells": {"Cu 3d": {"electrons_per_atom": 9.8, "centre_eV": -3.27, "lower_mark_eV": -4.6, "upper_mark_eV": -2.3}, "Au 5d": {"electrons_per_atom": 9.8, "centre_eV": -4.82, "lower_mark_eV": -6.4, "upper_mark_eV": -2.4}, "Zn 3d": {"electrons_per_atom": 10.0, "centre_eV": -7.74, "lower_mark_eV": -8.1, "upper_mark_eV": -7.1}}, "states_at_the_fermi_level_per_eV_per_atom": 0.25, "mean_states_per_eV_per_atom_in_ranges_from_the_fermi_level": {"−1.5 to 0 eV": 0.31, "−0.3 to 0 eV": 0.26, "0 to 0.3 eV": 0.25, "0 to 1.5 eV": 0.21}, "shares_at_the_fermi_level_percent": {"Cu 3d": 15, "Au 5d": 3, "Zn 3d": 1, "the rest": 81}, "states_at_the_fermi_level_per_eV_per_atom_of_its_element": {"Cu 3d": 0.074, "Au 5d": 0.081, "Zn 3d": 0.007}}, "structure": {"cell": {"a": 2.964, "c": 14.626}, "sites": [["Cu", "1a", 0, 0, 0], ["Cu", "2g", 0, 0, 0.1945], ["Cu", "2g", 0, 0, 0.3858], ["Au", "1d", 0.5, 0.5, 0.5], ["Zn", "2h", 0.5, 0.5, 0.0971], ["Zn", "2h", 0.5, 0.5, 0.2914]], "relaxed_in": "r²SCAN", "starting_structure": "a calculated one from the Alexandria database"}, "ground_state": {"method": "r²SCAN", "program": "our DFT code", "energy_above_hull_meV_per_atom": 25, "magnetic_order": "none"}, "notes_on_the_results": {"notes": ["Within 1.5 eV of the Fermi level the density of states, per eV and atom and averaged over about 0.1 eV, is highest (0.38) at the lower end of that range. Within 1.5 eV of the Fermi level it is lowest (0.17) at the upper end of that range.", "The rest of the states lies in shells that aren't named, such as most elements' outer s, or in no orbital, as between the atoms. At the Fermi level it is so large that the named shells are a poor description. Most metals' empty p shells aren't projected on, so their neighbours' counts and shares take in part of that weight."]}, "run_times": {"this_property": ["Our DFT code, r²SCAN single point with density of states (10 atoms, 432 k-points, 2,420-point k-mesh for the density of states): 28 s on 16 vCPUs (Intel Xeon)."]}}